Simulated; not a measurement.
{"series": "Selective deposition: H₂ [hydrogen] on what WF₆ [tungsten hexafluoride] leaves on each surface", "what_changes": "the surface", "about": "These values are gathered from the members' own records, and the series may have further members that aren't given here. A pair of members is compared in the methods that have both. The methods disagree on it if two put it in opposite orders, each by more than any stated margin, and it's otherwise too close to tell if one is within that margin. Signs are counted likewise. A percentage is null where the mean size is within the margin. Agreement between methods doesn't show that they're right.", "quantities": [{"quantity": "the whole molecule's adsorption energy, in eV", "methods_and_checks": ["Plane-wave PAW DFT on slabs in the DFT code. Learned potentials proposed the structures, r²SCAN+rVV10 converged them, and any other method is a single point on those. Energies have no zero-point terms. The fastest of the searched reactions is taken for each member, by transition-state theory at 250 °C and 10 Pa, so its sort can change along the series. No rate can exceed the gas's collisions with a site. A star marks what is bound to the surface, and an amorphous face is one small patch, whose sites may not be typical. A product can fall back until its by-product leaves, or until a further step uses it up, which is assumed to take a second. An H atom that splits off an arriving molecule on a metal is assumed not to return. This method's transition states missed our check against measurements: r²SCAN+rVV10 put 18 of 19, mostly of small molecules on silicon and metals, lower against the gas than experiments do, and was off by 0.38 eV on average (76% of their mean size, or 3.7 decades in a rate at 250 °C), and rev-vdW-DF2 by 0.30 eV (59%). A second check judged r²SCAN+rVV10's mean errors by pass marks that we fixed beforehand. Its measurements are mostly of small molecules, and its desorptions mostly of weakly bound ones, near 200 K. The 55 free-energy barriers to desorption from metals were 22% off, mostly too high, which passes, but is no better than guessing one value for all (rev-vdW-DF2 was 30% off, mostly too low, and misses). Without Au and Ag r²SCAN+rVV10's error is 32%, which would miss. The 31 on bare oxides and graphite were 18% off, which passes (rev-vdW-DF2 was 29% off, and misses). The 20 prefactors of desorption were 1.5 decades off, mostly too high, which only just passes, but is no better than guessing one value for all. The 16 free-energy barriers to a first reaction on metals were 26% off, mostly too low, which misses (rev-vdW-DF2 was 26% off, mostly too low, and misses). The 14 free-energy barriers to a layer's decomposition on metals were 51% off, mostly too high, which misses, and is no better than guessing one value for all (rev-vdW-DF2 was 50% off, and misses). The worst was four times too high, in a perfect layer that left its fragments no free site, and 3 more layers gave no value. The 10 chances that a precursor reacts at a collision were 4.2 decades off, too high in 8, which misses, and is no better than guessing one value for all (rev-vdW-DF2 was 4.0 decades off, too high in 8, and misses). About half of those references are our estimates from the dose that saturates a face, whereas the calculation is for its best site. The 12 chances that H₂ or CH₄ reacts at a collision with a metal were 1.6 decades off, too high in 12, which passes (rev-vdW-DF2 was 1.0 decades off, too high in 10, and passes). The 43 full layers' densities were 27% off, which misses. On metals the outcome was right for 42 of 43 molecules that react on heating, and 18 of 27 that leave whole, which misses. Another 5 of its slowest cases hadn't ended. No rate was checked for a precursor of Mo, Ru or Hf, on a native oxide, or for any precursor on a layer. These are calculated steps on ideal slabs, and no forecast of whether or where a film grows, even where the methods agree. A rule that we built on such steps called 22 of 50 published cases of selective deposition rightly (44%), where always saying “no selectivity” gets 25."], "members": [{"member": "Cu₂O(100) with 5.6 bridging OH per nm² (a model of copper's native oxide)", "note": "The fragment is taken as given. By r²SCAN+rVV10 at 250 °C and 10 Pa it forms at 10^2.0 s⁻¹ for each site.", "r²SCAN+rVV10": -0.1, "rev-vdW-DF2": -0.07, "optB88-vdW": -0.1, "HSE06-D3(BJ)": -0.11}, {"member": "TiN(111), with a full layer of O in the places of the next N, and H on one O in three", "note": "The fragment is taken as given. By r²SCAN+rVV10 at 250 °C and 10 Pa it forms at 10^3.1 s⁻¹ for each site. Our oxidised TiN ends in a closed, ordered layer, in which each O is bonded to three Ti, with no terminal OH or open Ti. In r²SCAN+rVV10 at 250 °C, eight inhibitors reacted 3 to 26 decades more slowly on it than on our amorphous TiO₂, so a real, disordered oxide on TiN may be far more reactive.", "r²SCAN+rVV10": -0.1, "rev-vdW-DF2": -0.1, "optB88-vdW": -0.13}, {"member": "a disordered RuO₂ layer on Ru(0001), with 3.8 OH per nm² (a model of ruthenium's native oxide)", "note": "The fragment is taken as given. By r²SCAN+rVV10 at 250 °C and 10 Pa it forms at 10^4.1 s⁻¹ for each site. That first reaction has doubts of its own.", "r²SCAN+rVV10": -0.09, "rev-vdW-DF2": -0.07, "optB88-vdW": -0.09}, {"member": "amorphous Al₂O₃ with 7.2 OH per nm²", "note": "The fragment is taken as given. By r²SCAN+rVV10 at 250 °C and 10 Pa it forms at 10^1.8 s⁻¹ for each site. That first reaction has doubts of its own.", "r²SCAN+rVV10": -0.1, "rev-vdW-DF2": -0.11, "optB88-vdW": -0.14, "HSE06-D3(BJ)": -0.14, "ωB97M-V": -0.12}, {"member": "amorphous HfO₂ with 6.7 OH per nm²", "note": "The fragment is taken as given. By r²SCAN+rVV10 at 250 °C and 10 Pa it forms at 10^2.0 s⁻¹ for each site. That first reaction has doubts of its own.", "r²SCAN+rVV10": -0.14, "rev-vdW-DF2": -0.1, "optB88-vdW": -0.14, "HSE06-D3(BJ)": -0.15, "ωB97M-V": -0.16}, {"member": "amorphous SiO₂ with 4.1 OH per nm²", "note": "The fragment is taken as given. By r²SCAN+rVV10 at 250 °C and 10 Pa it forms at 10^-0.7 s⁻¹ for each site.", "r²SCAN+rVV10": -0.09, "rev-vdW-DF2": -0.1, "optB88-vdW": -0.14, "HSE06-D3(BJ)": -0.12, "ωB97M-V": -0.11}, {"member": "amorphous Si₃N₄ with 4.3 NH₂ and 4.3 NH per nm²", "note": "The fragment is taken as given. By r²SCAN+rVV10 at 250 °C and 10 Pa it forms at 10^4.0 s⁻¹ for each site. That first reaction has doubts of its own.", "r²SCAN+rVV10": -0.09, "rev-vdW-DF2": -0.08, "optB88-vdW": -0.12, "HSE06-D3(BJ)": -0.11}, {"member": "methylated amorphous SiO₂ (a model of SiOCH), with 2.8 Si–CH₃ and 1.4 OH per nm²", "note": "The fragment is taken as given. By r²SCAN+rVV10 at 250 °C and 10 Pa it forms at 10^-3.6 s⁻¹ for each site.", "r²SCAN+rVV10": -0.08, "rev-vdW-DF2": -0.1, "optB88-vdW": -0.14, "HSE06-D3(BJ)": -0.11, "ωB97M-V": -0.1}], "agreement": {"margin": 0.03, "all methods": {"on_each_member's_sign": {"agree": 8, "disagree": 0}, "on_each_pair's_order": {"agree": 0, "disagree": 0, "too_close_to_tell": 28}}, "rev-vdW-DF2 against r²SCAN+rVV10": {"on_each_member's_sign": {"agree": 8, "disagree": 0}, "on_each_pair's_order": {"agree": 0, "disagree": 0, "too_close_to_tell": 28}, "mean_difference": 0.0075, "mean_absolute_difference_as_percent_of_the_mean_size": 17.7, "mean_absolute_difference_in_changes_between_members_as_percent_of_their_mean_size": null}, "optB88-vdW against r²SCAN+rVV10": {"on_each_member's_sign": {"agree": 8, "disagree": 0}, "on_each_pair's_order": {"agree": 2, "disagree": 0, "too_close_to_tell": 26}, "mean_difference": -0.0263, "mean_absolute_difference_as_percent_of_the_mean_size": 26.6, "mean_absolute_difference_in_changes_between_members_as_percent_of_their_mean_size": null}, "HSE06-D3(BJ) against r²SCAN+rVV10": {"on_each_member's_sign": {"agree": 6, "disagree": 0}, "on_each_pair's_order": {"agree": 3, "disagree": 0, "too_close_to_tell": 12}, "mean_difference": -0.0233, "mean_absolute_difference_as_percent_of_the_mean_size": 23.3, "mean_absolute_difference_in_changes_between_members_as_percent_of_their_mean_size": null}, "ωB97M-V against r²SCAN+rVV10": {"on_each_member's_sign": {"agree": 4, "disagree": 0}, "on_each_pair's_order": {"agree": 3, "disagree": 0, "too_close_to_tell": 3}, "mean_difference": -0.02, "mean_absolute_difference_as_percent_of_the_mean_size": 19.5, "mean_absolute_difference_in_changes_between_members_as_percent_of_their_mean_size": 0.0}}}, {"quantity": "the energy of the fastest reaction's top, from the reactants, in eV", "methods_and_checks": ["Plane-wave PAW DFT on slabs in the DFT code. Learned potentials proposed the structures, r²SCAN+rVV10 converged them, and any other method is a single point on those. Energies have no zero-point terms. The fastest of the searched reactions is taken for each member, by transition-state theory at 250 °C and 10 Pa, so its sort can change along the series. No rate can exceed the gas's collisions with a site. A star marks what is bound to the surface, and an amorphous face is one small patch, whose sites may not be typical. A product can fall back until its by-product leaves, or until a further step uses it up, which is assumed to take a second. An H atom that splits off an arriving molecule on a metal is assumed not to return. This method's transition states missed our check against measurements: r²SCAN+rVV10 put 18 of 19, mostly of small molecules on silicon and metals, lower against the gas than experiments do, and was off by 0.38 eV on average (76% of their mean size, or 3.7 decades in a rate at 250 °C), and rev-vdW-DF2 by 0.30 eV (59%). A second check judged r²SCAN+rVV10's mean errors by pass marks that we fixed beforehand. Its measurements are mostly of small molecules, and its desorptions mostly of weakly bound ones, near 200 K. The 55 free-energy barriers to desorption from metals were 22% off, mostly too high, which passes, but is no better than guessing one value for all (rev-vdW-DF2 was 30% off, mostly too low, and misses). Without Au and Ag r²SCAN+rVV10's error is 32%, which would miss. The 31 on bare oxides and graphite were 18% off, which passes (rev-vdW-DF2 was 29% off, and misses). The 20 prefactors of desorption were 1.5 decades off, mostly too high, which only just passes, but is no better than guessing one value for all. The 16 free-energy barriers to a first reaction on metals were 26% off, mostly too low, which misses (rev-vdW-DF2 was 26% off, mostly too low, and misses). The 14 free-energy barriers to a layer's decomposition on metals were 51% off, mostly too high, which misses, and is no better than guessing one value for all (rev-vdW-DF2 was 50% off, and misses). The worst was four times too high, in a perfect layer that left its fragments no free site, and 3 more layers gave no value. The 10 chances that a precursor reacts at a collision were 4.2 decades off, too high in 8, which misses, and is no better than guessing one value for all (rev-vdW-DF2 was 4.0 decades off, too high in 8, and misses). About half of those references are our estimates from the dose that saturates a face, whereas the calculation is for its best site. The 12 chances that H₂ or CH₄ reacts at a collision with a metal were 1.6 decades off, too high in 12, which passes (rev-vdW-DF2 was 1.0 decades off, too high in 10, and passes). The 43 full layers' densities were 27% off, which misses. On metals the outcome was right for 42 of 43 molecules that react on heating, and 18 of 27 that leave whole, which misses. Another 5 of its slowest cases hadn't ended. No rate was checked for a precursor of Mo, Ru or Hf, on a native oxide, or for any precursor on a layer. These are calculated steps on ideal slabs, and no forecast of whether or where a film grows, even where the methods agree. A rule that we built on such steps called 22 of 50 published cases of selective deposition rightly (44%), where always saying “no selectivity” gets 25."], "members": [{"member": "Cu₂O(100) with 5.6 bridging OH per nm² (a model of copper's native oxide)", "note": "WF₅* + H₂ → WHF₄* + HF. In r²SCAN+rVV10 its products lie 0.20 eV above that top, which can matter more to its rate. The fragment is taken as given. By r²SCAN+rVV10 at 250 °C and 10 Pa it forms at 10^2.0 s⁻¹ for each site.", "r²SCAN+rVV10": 1.46, "rev-vdW-DF2": 1.51, "optB88-vdW": 1.56, "HSE06-D3(BJ)": 1.49}, {"member": "TiN(111), with a full layer of O in the places of the next N, and H on one O in three", "note": "WF₅* + H₂ → WHF₄* + HF. The fragment is taken as given. By r²SCAN+rVV10 at 250 °C and 10 Pa it forms at 10^3.1 s⁻¹ for each site. Our oxidised TiN ends in a closed, ordered layer, in which each O is bonded to three Ti, with no terminal OH or open Ti. In r²SCAN+rVV10 at 250 °C, eight inhibitors reacted 3 to 26 decades more slowly on it than on our amorphous TiO₂, so a real, disordered oxide on TiN may be far more reactive.", "r²SCAN+rVV10": 1.67, "rev-vdW-DF2": 1.83, "optB88-vdW": 1.86}, {"member": "a disordered RuO₂ layer on Ru(0001), with 3.8 OH per nm² (a model of ruthenium's native oxide)", "note": "WF₅* + H₂ → WHF₄* + HF. The fragment is taken as given. By r²SCAN+rVV10 at 250 °C and 10 Pa it forms at 10^4.1 s⁻¹ for each site. That first reaction has doubts of its own.", "r²SCAN+rVV10": 1.62, "rev-vdW-DF2": 1.46, "optB88-vdW": 1.52}, {"member": "amorphous Al₂O₃ with 7.2 OH per nm²", "note": "WF₅* + H₂ → WHF₄* + HF. Another proposed path, which might be lower, came to nothing in DFT. The fragment is taken as given. By r²SCAN+rVV10 at 250 °C and 10 Pa it forms at 10^1.8 s⁻¹ for each site. That first reaction has doubts of its own.", "r²SCAN+rVV10": 1.62, "rev-vdW-DF2": 1.67, "optB88-vdW": 1.71, "HSE06-D3(BJ)": 1.64, "ωB97M-V": 1.69}, {"member": "amorphous HfO₂ with 6.7 OH per nm²", "note": "WF₅* + H₂ → WHF₄* + HF. The fragment is taken as given. By r²SCAN+rVV10 at 250 °C and 10 Pa it forms at 10^2.0 s⁻¹ for each site. That first reaction has doubts of its own.", "r²SCAN+rVV10": 1.49, "rev-vdW-DF2": 1.53, "optB88-vdW": 1.58, "HSE06-D3(BJ)": 1.54, "ωB97M-V": 1.6}, {"member": "amorphous SiO₂ with 4.1 OH per nm²", "note": "WF₅* + H₂ → WHF₄* + HF. The fragment is taken as given. By r²SCAN+rVV10 at 250 °C and 10 Pa it forms at 10^-0.7 s⁻¹ for each site.", "r²SCAN+rVV10": 1.55, "rev-vdW-DF2": 1.6, "optB88-vdW": 1.65, "HSE06-D3(BJ)": 1.58, "ωB97M-V": 1.66}, {"member": "amorphous Si₃N₄ with 4.3 NH₂ and 4.3 NH per nm²", "note": "WF₅* + H₂ → WHF₄* + HF. Its rate has the by-product leave before the product takes its settled form. If the two go together, the reaction may last more readily than its rate says, by up to 1.7 decades in r²SCAN+rVV10 at 250 °C. In r²SCAN+rVV10 its products lie 0.40 eV above that top, which can matter more to its rate. The fragment is taken as given. By r²SCAN+rVV10 at 250 °C and 10 Pa it forms at 10^4.0 s⁻¹ for each site. That first reaction has doubts of its own.", "r²SCAN+rVV10": 1.13, "rev-vdW-DF2": 1.15, "optB88-vdW": 1.17, "HSE06-D3(BJ)": 0.88}, {"member": "methylated amorphous SiO₂ (a model of SiOCH), with 2.8 Si–CH₃ and 1.4 OH per nm²", "note": "WF₅* + H₂ → WHF₄* + HF. The fragment is taken as given. By r²SCAN+rVV10 at 250 °C and 10 Pa it forms at 10^-3.6 s⁻¹ for each site.", "r²SCAN+rVV10": 1.65, "rev-vdW-DF2": 1.68, "optB88-vdW": 1.73, "HSE06-D3(BJ)": 1.68, "ωB97M-V": 1.75}], "agreement": {"margin": 0.03, "all methods": {"on_each_member's_sign": {"agree": 8, "disagree": 0}, "on_each_pair's_order": {"agree": 19, "disagree": 3, "too_close_to_tell": 6}}, "rev-vdW-DF2 against r²SCAN+rVV10": {"on_each_member's_sign": {"agree": 8, "disagree": 0}, "on_each_pair's_order": {"agree": 20, "disagree": 3, "too_close_to_tell": 5}, "mean_difference": 0.03, "mean_absolute_difference_as_percent_of_the_mean_size": 4.6, "mean_absolute_difference_in_changes_between_members_as_percent_of_their_mean_size": 47.4}, "optB88-vdW against r²SCAN+rVV10": {"on_each_member's_sign": {"agree": 8, "disagree": 0}, "on_each_pair's_order": {"agree": 20, "disagree": 3, "too_close_to_tell": 5}, "mean_difference": 0.0738, "mean_absolute_difference_as_percent_of_the_mean_size": 6.5, "mean_absolute_difference_in_changes_between_members_as_percent_of_their_mean_size": 46.1}, "HSE06-D3(BJ) against r²SCAN+rVV10": {"on_each_member's_sign": {"agree": 6, "disagree": 0}, "on_each_pair's_order": {"agree": 13, "disagree": 0, "too_close_to_tell": 2}, "mean_difference": -0.015, "mean_absolute_difference_as_percent_of_the_mean_size": 4.6, "mean_absolute_difference_in_changes_between_members_as_percent_of_their_mean_size": 48.7}, "ωB97M-V against r²SCAN+rVV10": {"on_each_member's_sign": {"agree": 4, "disagree": 0}, "on_each_pair's_order": {"agree": 4, "disagree": 0, "too_close_to_tell": 2}, "mean_difference": 0.0975, "mean_absolute_difference_as_percent_of_the_mean_size": 6.2, "mean_absolute_difference_in_changes_between_members_as_percent_of_their_mean_size": 23.6}}}, {"quantity": "the fastest reaction's barrier from the bound molecule, in eV", "methods_and_checks": ["Plane-wave PAW DFT on slabs in the DFT code. Learned potentials proposed the structures, r²SCAN+rVV10 converged them, and any other method is a single point on those. Energies have no zero-point terms. The fastest of the searched reactions is taken for each member, by transition-state theory at 250 °C and 10 Pa, so its sort can change along the series. No rate can exceed the gas's collisions with a site. A star marks what is bound to the surface, and an amorphous face is one small patch, whose sites may not be typical. A product can fall back until its by-product leaves, or until a further step uses it up, which is assumed to take a second. An H atom that splits off an arriving molecule on a metal is assumed not to return. This method's transition states missed our check against measurements: r²SCAN+rVV10 put 18 of 19, mostly of small molecules on silicon and metals, lower against the gas than experiments do, and was off by 0.38 eV on average (76% of their mean size, or 3.7 decades in a rate at 250 °C), and rev-vdW-DF2 by 0.30 eV (59%). A second check judged r²SCAN+rVV10's mean errors by pass marks that we fixed beforehand. Its measurements are mostly of small molecules, and its desorptions mostly of weakly bound ones, near 200 K. The 55 free-energy barriers to desorption from metals were 22% off, mostly too high, which passes, but is no better than guessing one value for all (rev-vdW-DF2 was 30% off, mostly too low, and misses). Without Au and Ag r²SCAN+rVV10's error is 32%, which would miss. The 31 on bare oxides and graphite were 18% off, which passes (rev-vdW-DF2 was 29% off, and misses). The 20 prefactors of desorption were 1.5 decades off, mostly too high, which only just passes, but is no better than guessing one value for all. The 16 free-energy barriers to a first reaction on metals were 26% off, mostly too low, which misses (rev-vdW-DF2 was 26% off, mostly too low, and misses). The 14 free-energy barriers to a layer's decomposition on metals were 51% off, mostly too high, which misses, and is no better than guessing one value for all (rev-vdW-DF2 was 50% off, and misses). The worst was four times too high, in a perfect layer that left its fragments no free site, and 3 more layers gave no value. The 10 chances that a precursor reacts at a collision were 4.2 decades off, too high in 8, which misses, and is no better than guessing one value for all (rev-vdW-DF2 was 4.0 decades off, too high in 8, and misses). About half of those references are our estimates from the dose that saturates a face, whereas the calculation is for its best site. The 12 chances that H₂ or CH₄ reacts at a collision with a metal were 1.6 decades off, too high in 12, which passes (rev-vdW-DF2 was 1.0 decades off, too high in 10, and passes). The 43 full layers' densities were 27% off, which misses. On metals the outcome was right for 42 of 43 molecules that react on heating, and 18 of 27 that leave whole, which misses. Another 5 of its slowest cases hadn't ended. No rate was checked for a precursor of Mo, Ru or Hf, on a native oxide, or for any precursor on a layer. These are calculated steps on ideal slabs, and no forecast of whether or where a film grows, even where the methods agree. A rule that we built on such steps called 22 of 50 published cases of selective deposition rightly (44%), where always saying “no selectivity” gets 25."], "members": [{"member": "Cu₂O(100) with 5.6 bridging OH per nm² (a model of copper's native oxide)", "note": "WF₅* + H₂ → WHF₄* + HF. In r²SCAN+rVV10 its products lie 0.20 eV above that top, which can matter more to its rate. The fragment is taken as given. By r²SCAN+rVV10 at 250 °C and 10 Pa it forms at 10^2.0 s⁻¹ for each site.", "r²SCAN+rVV10": 1.56, "rev-vdW-DF2": 1.59, "optB88-vdW": 1.66, "HSE06-D3(BJ)": 1.6}, {"member": "TiN(111), with a full layer of O in the places of the next N, and H on one O in three", "note": "WF₅* + H₂ → WHF₄* + HF. The fragment is taken as given. By r²SCAN+rVV10 at 250 °C and 10 Pa it forms at 10^3.1 s⁻¹ for each site. Our oxidised TiN ends in a closed, ordered layer, in which each O is bonded to three Ti, with no terminal OH or open Ti. In r²SCAN+rVV10 at 250 °C, eight inhibitors reacted 3 to 26 decades more slowly on it than on our amorphous TiO₂, so a real, disordered oxide on TiN may be far more reactive.", "r²SCAN+rVV10": 1.77, "rev-vdW-DF2": 1.93, "optB88-vdW": 1.99}, {"member": "a disordered RuO₂ layer on Ru(0001), with 3.8 OH per nm² (a model of ruthenium's native oxide)", "note": "WF₅* + H₂ → WHF₄* + HF. The fragment is taken as given. By r²SCAN+rVV10 at 250 °C and 10 Pa it forms at 10^4.1 s⁻¹ for each site. That first reaction has doubts of its own.", "r²SCAN+rVV10": 1.72, "rev-vdW-DF2": 1.53, "optB88-vdW": 1.61}, {"member": "amorphous Al₂O₃ with 7.2 OH per nm²", "note": "WF₅* + H₂ → WHF₄* + HF. Another proposed path, which might be lower, came to nothing in DFT. The fragment is taken as given. By r²SCAN+rVV10 at 250 °C and 10 Pa it forms at 10^1.8 s⁻¹ for each site. That first reaction has doubts of its own.", "r²SCAN+rVV10": 1.72, "rev-vdW-DF2": 1.78, "optB88-vdW": 1.85, "HSE06-D3(BJ)": 1.78, "ωB97M-V": 1.81}, {"member": "amorphous HfO₂ with 6.7 OH per nm²", "note": "WF₅* + H₂ → WHF₄* + HF. The fragment is taken as given. By r²SCAN+rVV10 at 250 °C and 10 Pa it forms at 10^2.0 s⁻¹ for each site. That first reaction has doubts of its own.", "r²SCAN+rVV10": 1.63, "rev-vdW-DF2": 1.63, "optB88-vdW": 1.72, "HSE06-D3(BJ)": 1.69, "ωB97M-V": 1.76}, {"member": "amorphous SiO₂ with 4.1 OH per nm²", "note": "WF₅* + H₂ → WHF₄* + HF. The fragment is taken as given. By r²SCAN+rVV10 at 250 °C and 10 Pa it forms at 10^-0.7 s⁻¹ for each site.", "r²SCAN+rVV10": 1.64, "rev-vdW-DF2": 1.7, "optB88-vdW": 1.8, "HSE06-D3(BJ)": 1.7, "ωB97M-V": 1.76}, {"member": "amorphous Si₃N₄ with 4.3 NH₂ and 4.3 NH per nm²", "note": "WF₅* + H₂ → WHF₄* + HF. Its rate has the by-product leave before the product takes its settled form. If the two go together, the reaction may last more readily than its rate says, by up to 1.7 decades in r²SCAN+rVV10 at 250 °C. In r²SCAN+rVV10 its products lie 0.40 eV above that top, which can matter more to its rate. The fragment is taken as given. By r²SCAN+rVV10 at 250 °C and 10 Pa it forms at 10^4.0 s⁻¹ for each site. That first reaction has doubts of its own.", "r²SCAN+rVV10": 1.23, "rev-vdW-DF2": 1.23, "optB88-vdW": 1.29, "HSE06-D3(BJ)": 0.99}, {"member": "methylated amorphous SiO₂ (a model of SiOCH), with 2.8 Si–CH₃ and 1.4 OH per nm²", "note": "WF₅* + H₂ → WHF₄* + HF. The fragment is taken as given. By r²SCAN+rVV10 at 250 °C and 10 Pa it forms at 10^-3.6 s⁻¹ for each site.", "r²SCAN+rVV10": 1.73, "rev-vdW-DF2": 1.78, "optB88-vdW": 1.87, "HSE06-D3(BJ)": 1.79, "ωB97M-V": 1.85}], "agreement": {"margin": 0.03, "all methods": {"on_each_member's_sign": {"agree": 8, "disagree": 0}, "on_each_pair's_order": {"agree": 21, "disagree": 3, "too_close_to_tell": 4}}, "rev-vdW-DF2 against r²SCAN+rVV10": {"on_each_member's_sign": {"agree": 8, "disagree": 0}, "on_each_pair's_order": {"agree": 21, "disagree": 3, "too_close_to_tell": 4}, "mean_difference": 0.0213, "mean_absolute_difference_as_percent_of_the_mean_size": 4.2, "mean_absolute_difference_in_changes_between_members_as_percent_of_their_mean_size": 59.2}, "optB88-vdW against r²SCAN+rVV10": {"on_each_member's_sign": {"agree": 8, "disagree": 0}, "on_each_pair's_order": {"agree": 21, "disagree": 3, "too_close_to_tell": 4}, "mean_difference": 0.0988, "mean_absolute_difference_as_percent_of_the_mean_size": 7.8, "mean_absolute_difference_in_changes_between_members_as_percent_of_their_mean_size": 60.0}, "HSE06-D3(BJ) against r²SCAN+rVV10": {"on_each_member's_sign": {"agree": 6, "disagree": 0}, "on_each_pair's_order": {"agree": 13, "disagree": 0, "too_close_to_tell": 2}, "mean_difference": 0.00667, "mean_absolute_difference_as_percent_of_the_mean_size": 5.5, "mean_absolute_difference_in_changes_between_members_as_percent_of_their_mean_size": 52.2}, "ωB97M-V against r²SCAN+rVV10": {"on_each_member's_sign": {"agree": 4, "disagree": 0}, "on_each_pair's_order": {"agree": 4, "disagree": 0, "too_close_to_tell": 2}, "mean_difference": 0.115, "mean_absolute_difference_as_percent_of_the_mean_size": 6.8, "mean_absolute_difference_in_changes_between_members_as_percent_of_their_mean_size": 31.6}}}, {"quantity": "the fastest reaction's effective free-energy barrier G at 250 °C and 10 Pa, in eV, such that its rate for a site is (kT/h) exp(−G/kT)", "methods_and_checks": ["Plane-wave PAW DFT on slabs in the DFT code. Learned potentials proposed the structures, r²SCAN+rVV10 converged them, and any other method is a single point on those. Energies have no zero-point terms. The fastest of the searched reactions is taken for each member, by transition-state theory at 250 °C and 10 Pa, so its sort can change along the series. No rate can exceed the gas's collisions with a site. A star marks what is bound to the surface, and an amorphous face is one small patch, whose sites may not be typical. A product can fall back until its by-product leaves, or until a further step uses it up, which is assumed to take a second. An H atom that splits off an arriving molecule on a metal is assumed not to return. This method's transition states missed our check against measurements: r²SCAN+rVV10 put 18 of 19, mostly of small molecules on silicon and metals, lower against the gas than experiments do, and was off by 0.38 eV on average (76% of their mean size, or 3.7 decades in a rate at 250 °C), and rev-vdW-DF2 by 0.30 eV (59%). A second check judged r²SCAN+rVV10's mean errors by pass marks that we fixed beforehand. Its measurements are mostly of small molecules, and its desorptions mostly of weakly bound ones, near 200 K. The 55 free-energy barriers to desorption from metals were 22% off, mostly too high, which passes, but is no better than guessing one value for all (rev-vdW-DF2 was 30% off, mostly too low, and misses). Without Au and Ag r²SCAN+rVV10's error is 32%, which would miss. The 31 on bare oxides and graphite were 18% off, which passes (rev-vdW-DF2 was 29% off, and misses). The 20 prefactors of desorption were 1.5 decades off, mostly too high, which only just passes, but is no better than guessing one value for all. The 16 free-energy barriers to a first reaction on metals were 26% off, mostly too low, which misses (rev-vdW-DF2 was 26% off, mostly too low, and misses). The 14 free-energy barriers to a layer's decomposition on metals were 51% off, mostly too high, which misses, and is no better than guessing one value for all (rev-vdW-DF2 was 50% off, and misses). The worst was four times too high, in a perfect layer that left its fragments no free site, and 3 more layers gave no value. The 10 chances that a precursor reacts at a collision were 4.2 decades off, too high in 8, which misses, and is no better than guessing one value for all (rev-vdW-DF2 was 4.0 decades off, too high in 8, and misses). About half of those references are our estimates from the dose that saturates a face, whereas the calculation is for its best site. The 12 chances that H₂ or CH₄ reacts at a collision with a metal were 1.6 decades off, too high in 12, which passes (rev-vdW-DF2 was 1.0 decades off, too high in 10, and passes). The 43 full layers' densities were 27% off, which misses. On metals the outcome was right for 42 of 43 molecules that react on heating, and 18 of 27 that leave whole, which misses. Another 5 of its slowest cases hadn't ended. No rate was checked for a precursor of Mo, Ru or Hf, on a native oxide, or for any precursor on a layer. These are calculated steps on ideal slabs, and no forecast of whether or where a film grows, even where the methods agree. A rule that we built on such steps called 22 of 50 published cases of selective deposition rightly (44%), where always saying “no selectivity” gets 25."], "members": [{"member": "Cu₂O(100) with 5.6 bridging OH per nm² (a model of copper's native oxide)", "note": "WF₅* + H₂ → WHF₄* + HF. In r²SCAN+rVV10 its products lie 0.20 eV above that top, which can matter more to its rate. In r²SCAN+rVV10 that rate is 10^-12.5 s⁻¹. The fragment is taken as given. By r²SCAN+rVV10 at 250 °C and 10 Pa it forms at 10^2.0 s⁻¹ for each site.", "r²SCAN+rVV10": 2.65, "rev-vdW-DF2": 2.7, "optB88-vdW": 2.74, "HSE06-D3(BJ)": 2.67}, {"member": "TiN(111), with a full layer of O in the places of the next N, and H on one O in three", "note": "WF₅* + H₂ → WHF₄* + HF. In r²SCAN+rVV10 that rate is 10^-14.2 s⁻¹. The fragment is taken as given. By r²SCAN+rVV10 at 250 °C and 10 Pa it forms at 10^3.1 s⁻¹ for each site. Our oxidised TiN ends in a closed, ordered layer, in which each O is bonded to three Ti, with no terminal OH or open Ti. In r²SCAN+rVV10 at 250 °C, eight inhibitors reacted 3 to 26 decades more slowly on it than on our amorphous TiO₂, so a real, disordered oxide on TiN may be far more reactive.", "r²SCAN+rVV10": 2.83, "rev-vdW-DF2": 2.99, "optB88-vdW": 3.02}, {"member": "a disordered RuO₂ layer on Ru(0001), with 3.8 OH per nm² (a model of ruthenium's native oxide)", "note": "WF₅* + H₂ → WHF₄* + HF. In r²SCAN+rVV10 that rate is 10^-13.6 s⁻¹. The fragment is taken as given. By r²SCAN+rVV10 at 250 °C and 10 Pa it forms at 10^4.1 s⁻¹ for each site. That first reaction has doubts of its own.", "r²SCAN+rVV10": 2.76, "rev-vdW-DF2": 2.6, "optB88-vdW": 2.66}, {"member": "amorphous Al₂O₃ with 7.2 OH per nm²", "note": "WF₅* + H₂ → WHF₄* + HF. Another proposed path, which might be lower, came to nothing in DFT. In r²SCAN+rVV10 that rate is 10^-13.8 s⁻¹. The fragment is taken as given. By r²SCAN+rVV10 at 250 °C and 10 Pa it forms at 10^1.8 s⁻¹ for each site. That first reaction has doubts of its own.", "r²SCAN+rVV10": 2.79, "rev-vdW-DF2": 2.84, "optB88-vdW": 2.88, "HSE06-D3(BJ)": 2.81, "ωB97M-V": 2.86}, {"member": "amorphous HfO₂ with 6.7 OH per nm²", "note": "WF₅* + H₂ → WHF₄* + HF. In r²SCAN+rVV10 that rate is 10^-12.8 s⁻¹. The fragment is taken as given. By r²SCAN+rVV10 at 250 °C and 10 Pa it forms at 10^2.0 s⁻¹ for each site. That first reaction has doubts of its own.", "r²SCAN+rVV10": 2.69, "rev-vdW-DF2": 2.73, "optB88-vdW": 2.78, "HSE06-D3(BJ)": 2.74, "ωB97M-V": 2.8}, {"member": "amorphous SiO₂ with 4.1 OH per nm²", "note": "WF₅* + H₂ → WHF₄* + HF. In r²SCAN+rVV10 that rate is 10^-13.3 s⁻¹. The fragment is taken as given. By r²SCAN+rVV10 at 250 °C and 10 Pa it forms at 10^-0.7 s⁻¹ for each site.", "r²SCAN+rVV10": 2.73, "rev-vdW-DF2": 2.78, "optB88-vdW": 2.83, "HSE06-D3(BJ)": 2.76, "ωB97M-V": 2.84}, {"member": "amorphous Si₃N₄ with 4.3 NH₂ and 4.3 NH per nm²", "note": "WF₅* + H₂ → WHF₄* + HF. Its rate has the by-product leave before the product takes its settled form. If the two go together, the reaction may last more readily than its rate says, by up to 1.7 decades in r²SCAN+rVV10 at 250 °C. In r²SCAN+rVV10 its products lie 0.40 eV above that top, which can matter more to its rate. In r²SCAN+rVV10 that rate is 10^-10.0 s⁻¹. The fragment is taken as given. By r²SCAN+rVV10 at 250 °C and 10 Pa it forms at 10^4.0 s⁻¹ for each site. That first reaction has doubts of its own.", "r²SCAN+rVV10": 2.39, "rev-vdW-DF2": 2.35, "optB88-vdW": 2.41, "HSE06-D3(BJ)": 2.09}, {"member": "methylated amorphous SiO₂ (a model of SiOCH), with 2.8 Si–CH₃ and 1.4 OH per nm²", "note": "WF₅* + H₂ → WHF₄* + HF. In r²SCAN+rVV10 that rate is 10^-14.5 s⁻¹. The fragment is taken as given. By r²SCAN+rVV10 at 250 °C and 10 Pa it forms at 10^-3.6 s⁻¹ for each site.", "r²SCAN+rVV10": 2.86, "rev-vdW-DF2": 2.89, "optB88-vdW": 2.93, "HSE06-D3(BJ)": 2.88, "ωB97M-V": 2.96}], "agreement": {"margin": 0.05, "all methods": {"on_each_member's_sign": {"agree": 8, "disagree": 0}, "on_each_pair's_order": {"agree": 18, "disagree": 2, "too_close_to_tell": 8}}, "rev-vdW-DF2 against r²SCAN+rVV10": {"on_each_member's_sign": {"agree": 8, "disagree": 0}, "on_each_pair's_order": {"agree": 19, "disagree": 2, "too_close_to_tell": 7}, "mean_difference": 0.0225, "mean_absolute_difference_as_percent_of_the_mean_size": 2.7, "mean_absolute_difference_in_changes_between_members_as_percent_of_their_mean_size": 61.1}, "optB88-vdW against r²SCAN+rVV10": {"on_each_member's_sign": {"agree": 8, "disagree": 0}, "on_each_pair's_order": {"agree": 18, "disagree": 2, "too_close_to_tell": 8}, "mean_difference": 0.0688, "mean_absolute_difference_as_percent_of_the_mean_size": 3.5, "mean_absolute_difference_in_changes_between_members_as_percent_of_their_mean_size": 55.1}, "HSE06-D3(BJ) against r²SCAN+rVV10": {"on_each_member's_sign": {"agree": 6, "disagree": 0}, "on_each_pair's_order": {"agree": 12, "disagree": 0, "too_close_to_tell": 3}, "mean_difference": -0.0267, "mean_absolute_difference_as_percent_of_the_mean_size": 2.7, "mean_absolute_difference_in_changes_between_members_as_percent_of_their_mean_size": 63.3}, "ωB97M-V against r²SCAN+rVV10": {"on_each_member's_sign": {"agree": 4, "disagree": 0}, "on_each_pair's_order": {"agree": 4, "disagree": 0, "too_close_to_tell": 2}, "mean_difference": 0.0975, "mean_absolute_difference_as_percent_of_the_mean_size": 3.5, "mean_absolute_difference_in_changes_between_members_as_percent_of_their_mean_size": 22.8}}}]}